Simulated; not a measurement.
{"formula": "Th2Zn17", "space_group": "R-3m", "property": "orbital make-up of the electronic states", "method": {"name": "r²SCAN, with Löwdin's projections of the states", "program": "our DFT code", "known_error": "In our tests on 61 crystals, our DFT code and VASP agreed within 0.05 eV on a centre and 1 point on a share nine times in ten, but another choice of orbitals often changes a share by 10 to 60% of itself, and typically moves a centre by 0.1 eV, or by 0.3 for an early metal's d and 0.7 for a metal's p."}, "notes": ["Our DFT code projects the states on free atoms' orbitals, made orthogonal by Löwdin's method, and our own script averages over energy, so counts and shares are approximate.", "A shell's centre is the mean energy of the middle 80% of its filled states, over all its element's atoms, and its marks are the means around their 10% and 90% points. Its count includes its share of the bonds, so a formally empty shell has one too.", "In our tests against measurement (in arXiv:1505.05245 and arXiv:2007.11150), r²SCAN put the d states of Zn and Cd 1.6 to 3.2 eV too high.", "Energies are from the Fermi level, and states are counted down to −12 eV, or −17 for Th 6d and Zn 3d. A shell may have gaps between its marks, so its centre is a mean and needn't be a level. Weight in a distant band can pull a mark far out, and the centre too.", "Densities of states are of both spins, and are converged to about 5%, except beside narrow peaks and in dips. Those at the Fermi level are averaged over about 0.1 eV, so beside a steep edge they take in its tail.", "The d shell of Th is wide enough to take in part of the neighbours' states, so its weight in the filled states and at the Fermi level can be too high.", "The f shell of Th is empty in the free atom, so its count is mixed in from other states, and its weight in the filled states and at the Fermi level depends much on the projection.", "These states are calculated without spin–orbit coupling, which would split Th 5f and Th 6d."], "caution": "Some of these results are doubtful; see the notes after them.", "structure": {"cell": {"a": 8.959, "c": 13.078}, "sites": [["Th", "6c", 0, 0, 0.3377], ["Zn", "6c", 0, 0, 0.0983], ["Zn", "9d", 0.5, 0, 0.5], ["Zn", "18f", 0.2904, 0, 0], ["Zn", "18h", 0.1636, 0.8364, 0.487]], "relaxed_in": "r²SCAN", "starting_structure": "a calculated one from the Materials Project"}, "values": {"filled_shells": {"Th 6d": {"electrons_per_atom": 4.2, "centre_eV": -2.5, "lower_mark_eV": -7.0, "upper_mark_eV": -0.6}, "Th 5f": {"electrons_per_atom": 0.5, "centre_eV": -1.61, "lower_mark_eV": -6.0, "upper_mark_eV": -0.2}, "Zn 3d": {"electrons_per_atom": 10.0, "centre_eV": -7.88, "lower_mark_eV": -8.6, "upper_mark_eV": -7.3}}, "states_at_the_fermi_level_per_eV_per_atom": 0.21, "mean_states_per_eV_per_atom_in_ranges_from_the_fermi_level": {"−1.5 to 0 eV": 0.3, "−0.3 to 0 eV": 0.2, "0 to 0.3 eV": 0.23, "0 to 1.5 eV": 0.39}, "shares_at_the_fermi_level_percent": {"Th 6d": 26, "Th 5f": 15, "Zn 3d": 2, "the rest": 57}, "states_at_the_fermi_level_per_eV_per_atom_of_its_element": {"Th 6d": 0.51, "Th 5f": 0.3, "Zn 3d": 0.005}}, "ground_state": {"method": "r²SCAN", "program": "our DFT code", "energy_above_hull_meV_per_atom": 0, "magnetic_order": "none"}, "notes_on_the_results": {"notes": ["Within 1.5 eV of the Fermi level the density of states, per eV and atom and averaged over about 0.1 eV, is highest (0.67) at the upper end of that range. Within 1.5 eV of the Fermi level it is lowest (0.18) at −0.25 eV.", "The rest of the states lies in shells that aren't named, such as most elements' outer s, or in no orbital, as between the atoms. At the Fermi level it is so large that the named shells are a poor description. Most metals' empty p shells aren't projected on, so their neighbours' counts and shares take in part of that weight."]}, "run_times": {"this_property": ["Our DFT code, r²SCAN single point with density of states (19 atoms, 6×6×6 k-mesh, 10×10×10 k-mesh for the density of states): 41 s on 16 vCPUs (AMD EPYC)."]}}